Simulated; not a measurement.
{"formula": "Sc6CoTe2", "space_group": "P-62m", "property": "magnetic ground state among collinear orders", "method": {"name": "r²SCAN", "program": "dft", "known_error": "On metals of V to Ni other than oxides and halides in our tests, it told rightly whether a magnet has a net moment or is an antiferromagnet in 82 of 96, made strong magnets' net moments 14% too large on average, and gave moments to 13 of 22 that have no magnetic order. Its competing phases and elements may have used any of our builds. Put on one zero, their energies agreed within 0.13 meV per atom in nine of ten, but about one magnetic run in fifty ended in another state."}, "notes": ["The moments are spins alone, and a site's is that within a sphere whose radius is about 0.4 of its atom's shortest bond.", "A label such as Sc1 counts that element's sites, in the structure's order.", "The values with spin–orbit coupling rest on a further run, with no atom moved and the spins started along c. All the others leave it out.", "Plain r²SCAN's moments in the antiferromagnetic metals that we tested were about right where the measured ones are large, but 1 to 2 μB too high where those are about 2 μB or less. Plain r²SCAN also gives moments, small or large, to many metals that have no magnetic order."], "caution": "Some of these results are doubtful; see the notes after them.", "values": {"magnetic_order": "antiferromagnetic", "kind_of_order_is_decided_in_this_method": true, "net_moment_μB_per_formula_unit": 0.0, "site_moments_μB": {"Sc1": [0.2, -0.2], "Co": [1.12, -1.12]}, "with_spin_orbit": {"sizes_of_spin_moments_μB": {"Sc": {"from": 0.0, "to": 0.19}, "Co": 1.11}}, "without_it_on_the_same_k_points": {"sizes_of_spin_moments_μB": {"Sc": {"from": 0.0, "to": 0.19}, "Co": 1.12}}, "list_of_orders": [{"order": "parallel spins (0.9 μB on Co)", "energy_meV_per_magnetic_atom": 0}, {"order": "spins opposed in none of the Co–Co pairs at 3.78 Å and 2/3 at 7.71 Å", "energy_meV_per_magnetic_atom": 0.8}, {"order": "the ground state's order (spins opposed in half of the Co–Co pairs at 3.78 Å and none at 7.71 Å)", "energy_meV_per_magnetic_atom": 1.3}, {"order": "no moments", "energy_meV_per_magnetic_atom": 37}, {"order": "spins opposed in all of the Co–Co pairs at 3.78 Å and 2/3 at 7.71 Å (0.4 μB on Co)", "energy_meV_per_magnetic_atom": 39}]}, "structure": {"cell": {"a": 7.714, "c": 3.793}, "sites": [["Sc", "3f", 0.3906, 0, 0], ["Sc", "3g", 0.7663, 0, 0.5], ["Co", "1a", 0, 0, 0], ["Te", "2d", "1/3", "2/3", 0.5]], "relaxed_in": "r²SCAN", "starting_structure": "a calculated one from the Materials Project"}, "ground_state": {"method": "r²SCAN", "program": "dft", "energy_above_hull_meV_per_atom": 0}, "notes_on_the_results": {"notes": ["By their coarse meshes of k-points, the list's energies can be several meV off.", "Spins are opposed in half of the Co–Co pairs at 3.79 Å. The spins form (001) layers 3.8 Å apart, two up and two down.", "This is the lowest state found from six collinear starts. The list's distances and energies, per Co, are from rougher runs with fewer k-points, on the structure relaxed from parallel spins. With the two compared states relaxed and with the full k-points, this state lies 16.0 meV per Co below parallel spins.", "In its magnetic order, a distortion shifts atoms by up to 0.07 Å, which is averaged out in the structure that is given."]}}